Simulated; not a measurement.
{"formula": "SrCa2PdPt8", "space_group": "R-3m", "property": "relaxed structure and formation energy", "method": {"name": "r²SCAN", "program": "our DFT code", "known_error": "On alloys and other crystals with few anions or none in our tests, it missed measured formation enthalpies by 0.05 eV per atom and volumes by 1.5% on average. Its competing phases and elements may have used any of our builds. Put on one zero, their energies agreed within 0.13 meV per atom in nine of ten, but about one magnetic run in fifty ended in another state."}, "notes": ["A learned potential took the relaxation's first steps, and DFT finished it. No distortion of lower symmetry was looked for, except any that an order of spins or orbitals brings, so the crystal may be unstable against one.", "The values with spin–orbit coupling rest on a further run, with no atom moved. All the others leave it out. In our tests on six compounds, our DFT code and VASP differed by 0.01 eV per atom on average in the coupling's effect on the formation energy.", "The hull is built from a list of measured and predicted phases of these elements, in the same method. Most of those were relaxed by a learned potential and then loosely by DFT, which in a few left the potential's cell as it was.", "In our tests the cohesive energies of 22 transition metals missed by 0.4 eV per atom on average, and a compound carries its elements' errors in proportion.", "The states at the Fermi level are averaged over about 0.1 eV.", "A label such as Pt1 counts that element's sites, in the structure's order.", "The formation energy is relative to fcc Sr (ferromagnetic in r²SCAN, unlike the real metal; the moments lower that metal by about 8 meV per Sr atom), fcc Ca, fcc Pd (ferromagnetic in r²SCAN, unlike the real metal; the moments lower that metal by about 10 meV per Pd atom) and fcc Pt.", "Our list of phases has no other structure of this formula, so none was compared."], "values": {"formation_energy_eV_per_atom": -0.786, "energy_above_hull_meV_per_atom": 42, "cohesive_energy_eV_per_atom": 5.41, "band_gap_eV": 0.0, "states_at_fermi_level_per_eV_per_atom": 0.59, "unenhanced_sommerfeld_coefficient_mJ_per_K2_per_mol_of_atoms": 1.39, "density_g_per_cm3": 13.63, "volume_Å3_per_atom": 18.63, "magnetic_order": "none", "formation_energy_with_spin_orbit_eV_per_atom": -0.762, "band_gap_with_spin_orbit_eV": 0.0, "states_at_fermi_level_with_spin_orbit_per_eV_per_atom": 0.6, "dimensions_of_bonding": 3, "is_polar": false, "nearest_neighbours_Å": {"Pd–Pt": 2.68, "Pt–Pt": 2.69, "Ca–Pt": 3.09, "Sr–Pt": 3.13}, "neighbours": {"Sr": "18 Pt (6 at 3.13 and 12 at 3.50 Å) and 2 Ca at 3.71 Å", "Ca": "9 Pt (6 at 3.09 and 3 at 3.24 Å), 3 Pd at 3.20 Å, 3 Ca at 3.41 Å and 1 Sr at 3.71 Å", "Pd": "6 Pt at 2.68 Å and 6 Ca at 3.20 Å [icosahedron]", "Pt1": "9 Pt (3 at 2.69, 3 at 2.74 and 3 at 3.13 Å) and 3 Sr at 3.13 Å", "Pt2": "1 Pd at 2.68 Å, 6 Pt (3 at 2.69, 2 at 2.73 and 1 at 2.74 Å), 3 Ca (2 at 3.09 and 1 at 3.24 Å) and 2 Sr at 3.50 Å [icosahedron]"}, "lowest_mixture_of_other_formulas": [{"formula": "SrCa2Pt9", "space_group": "R-3m", "share_of_atoms": 0.5, "formation_energy_eV_per_atom": -0.827, "structure_is_from": "OQMD"}, {"formula": "SrCa2Pd2Pt7", "space_group": "R-3m", "share_of_atoms": 0.5, "formation_energy_eV_per_atom": -0.831, "structure_is_from": "OQMD"}], "energy_above_that_mixture_meV_per_atom": 42}, "structure": {"cell": {"a": 5.422, "c": 26.34}, "sites": [["Sr", "3a", 0, 0, 0], ["Ca", "6c", 0, 0, 0.141], ["Pd", "3b", 0, 0, 0.5], ["Pt", "6c", 0, 0, 0.3324], ["Pt", "18h", 0.1653, 0.8347, 0.249]], "relaxed_in": "r²SCAN", "before_relaxation": {"source": "a calculated one from the Open Quantum Materials Database", "space_group": "R-3m", "cell": {"a": 5.465, "c": 26.609}, "sites": [["Sr", "3a", 0, 0, 0], ["Ca", "6c", 0, 0, 0.1409], ["Pd", "3b", 0, 0, 0.5], ["Pt", "6c", 0, 0, 0.3325], ["Pt", "18h", 0.1653, 0.8347, 0.2489]]}}, "notes_on_the_results": {"notes": ["No lower state came from starting with parallel or opposed spins."]}, "run_times": {"relaxation_and_ground_state": ["The learned potential PET-MAD, first guess at the structure, which DFT may not use (12 atoms): 12 s on 4 vCPUs (AMD EPYC).", "Our DFT code, r²SCAN single point, 9 runs (12 atoms): from 9 s (49 k-points, spin-polarised) to 58 s (196 k-points, spin-polarised, light settings) on 4 vCPUs, summing to 4.6 min.", "Our DFT code, r²SCAN single point, 3 runs (12 atoms, 196 k-points, spin-polarised, light settings): 9 to 18 s each on 16 vCPUs (AMD EPYC), summing to 40 s.", "Our DFT code, r²SCAN relaxation (12 atoms, 196 k-points, 5 steps): 14 s on 16 vCPUs (Intel Xeon).", "Our DFT code, r²SCAN single point with band energies (12 atoms, 242 k-points, bands at 98 k-points): 16 s on 16 vCPUs (Intel Xeon).", "Our DFT code, r²SCAN single point with density of states (12 atoms, 108 k-points, 864-point k-mesh for the density of states): 11 s on 16 vCPUs (Intel Xeon).", "Our DFT code, r²SCAN+SOC single point with density of states (12 atoms, 108 k-points, 864-point k-mesh for the density of states): 42 s on 16 vCPUs (Intel Xeon).", "Together these used 52 vCPU-minutes."]}}